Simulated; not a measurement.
{"property": "core-level binding energies and their shifts (XPS)", "surface": "Si(111), with one H on each top Si atom", "species": "CH2 (methylene), after a reaction on the surface. It has become CH3 (with H from the slab, bonded to the surface's Si). Within the slab 1 Si–H bond opened.", "structure_from": "r²SCAN+rVV10 in our DFT code relaxed it, after a search with a learned potential. That search was for the whole adsorbate and met this product on the way, so other products may lie lower, and the barrier to it wasn't calculated. In that functional it lies at -4.78 eV from the clean slab and the free adsorbate.", "series": ["Core levels of the products of the adsorption of CHx on Si(111), with one H on each top Si atom, changing the number of H"], "slab": "The slab was cut from the bulk crystal, with 3 bilayers and an H-capped back. The lowest bilayer and its H are held. Here its cell has 54 Si, 20 H and C in all, on 1.15 nm², which makes 0.87 of the added species per nm².", "definition": "A binding energy is the energy that takes one electron out of that atom's core shell, with the other electrons relaxed and the nuclei held, as in the main line of an X-ray photoelectron spectrum (XPS). It counts from the clean face's vacuum level, with the substrate's own lines held where they are on the clean face, as spectra are aligned in practice. A measured spectrum counts from the sample's Fermi level, and so lies several eV lower, so it's the distances between the lines here, the substrate's included, that compare with one. A shift is this line less the other, so that a positive one is a higher binding energy. Its initial-state part is the change in the depth of the shell's Kohn–Sham level without a hole, and its final-state part is the rest, which is negative where the hole is better screened. Satellites, multiplets and vibrations are left out.", "method": "Plane-wave PAW DFT in VASP 6.6.1, in r²SCAN, HSE06 and PBEsol, all on that one structure, with a cutoff of 450 eV, real-space projectors, Gaussian smearing of 0.05 eV, a shifted 2×2 mesh, and the Coulomb kernel cut off across the vacuum. The PAW files are Si_GW, H and C. Each energy is the difference of two self-consistent total energies, with and without the hole (ΔSCF). The hole is spherical and has no spin, and the rest of the core is frozen. The runs have no spin. The electron leaves the slab. Our own classical correction turns the thin slab, with a hole in every cell, into a thick solid with one hole. It treats the hole as a charge in a layered dielectric (after Komsa and Pasquarello, Phys. Rev. Lett. 110, 095505, 2013), whose permittivity is the slab's own answer to a field in r²SCAN. With a hole the bands' fillings are held, with few or no empty bands, so VASP's warnings of too few bands and of their order are expected. The energy is minimised until a step gains under 3 meV, or for at most 16 steps (twice, if those still gain over 30), in PBEsol from the ground state's orbitals, and then in each other functional from the last one's. That aims at the state which grows out of the ground state, though where the hole pulls an empty level down, electrons can drift into it. HSE06 took one point of that mesh, plus r²SCAN's change from there to the whole mesh. Charges are Bader's, from critic2, and count the hole's own. They're only a rough guide to a shift, since a hole makes its atom's basin swell, and the border between two atoms of one element moves easily. So a species' gain of Bader electrons overstates what the hole draws from the slab, most of all where its atom is bonded to the surface. A bond here is a distance within about 0.4 Å of the sum of two covalent radii.", "scale": "The calculation gives only differences, so each functional is made to match one measured line of each element, which no shift depends on: C 1s at 290.84 eV in CH4 gas (as given by Wang and Chong, 2025); Si 2p3/2 at 107.1 eV in SiH4 gas (our estimate from the 107.3 eV that Ozaki et al., 2016 give for Si 2p, which we take for the doublet's centre).", "known_errors": "Our lab check was on bare and ended faces of Si, Ge, diamond and SiC, small organic molecules on Si and Ge, and bare III–V faces. r²SCAN missed 31 measured shifts between two lines of one element in one sample by 0.12 eV on average, or 25% of their mean size (HSE06 by 0.12 eV and PBEsol by 0.14 eV), and by 0.6 at most, and had the right sign in 24 of the 25 of 0.2 eV or more. It missed 6 distances between lines of unlike elements by 0.17 eV on average, or 0.06% (HSE06 by 0.16 eV and PBEsol by 0.24 eV), and by 0.3 at most. In a change of those from one species or surface to another it missed by 0.23 eV, or 25% of the changes' mean size. That met our own marks. On the molecules by which we chose the PAW files, r²SCAN's shifts differed on average from those of all-electron PySCF, whose whole core relaxes, by 0.05 eV for C (1%; 10 molecules; 0.03 eV in the final-state part alone) and 0.18 eV for Si (7%; 6 molecules; 0.11 eV in the final-state part alone). In tests on a few insulators and semiconductors, a line moved by 0.03 eV on average and 0.16 at most with the holes twice as far apart, at the same coverage (21 holes, in PBEsol); by 0.03 eV on average and 0.10 at most with a thicker slab (9 holes, in PBEsol); by 0.01 eV on average and 0.08 at most with a finer k-mesh (15 holes, in PBEsol); by 0.03 eV on average and 0.13 at most with a cutoff of 600 eV and exact projectors (9 holes, in r²SCAN). No shift of a surface species from a free molecule was checked against measurements, and such a one also has the error of the face's vacuum level. The lines are for this coverage, and include the field of the species in the other cells. In three PBEsol tests outside metals, a quarter of the coverage moved a line by 0.14 to 0.37 eV, or 14 to 27% of the species' change to the vacuum level. A line also depends on its structure: bonds 0.02 Å shorter moved one molecule's Hf 4f by 0.22 eV.", "substrate": {"about": "Its own lines are of a hole on one atom near the clean slab's middle, which is only 4 Å under its outermost atoms, moved by their initial-state shifts to the mean of that element's atoms there.", "binding_energy_eV": {"Si 2p3/2": {"r²SCAN": 103.99, "HSE06": 104.06, "PBEsol": 104.13}}, "electronic_permittivity_in_the_slab's_middle_in_r²SCAN": 10.5, "change_of_the_vacuum_level_from_the_clean_face's_in_r²SCAN_eV": -0.15}, "lines": [{"line": "C 1s", "atom": "C1", "which_is": "C in CH3, bonded to 3 H, and to Si of the surface", "atoms_like_it_with_itself": 1, "bond_lengths_ang": {"H": [1.09, 1.09, 1.09], "surface Si": [1.89]}, "height_over_the_clean_face's_outermost_heavy_atom_ang": 1.9, "binding_energy_eV": {"r²SCAN": 288.75, "HSE06": 288.75, "PBEsol": 288.76}, "shifts": [{"from": "free CH4's C bonded to 4 H", "eV": {"r²SCAN": -2.09, "HSE06": -2.09, "PBEsol": -2.08}, "initial-state_part_in_r²SCAN_eV": 0.69, "final-state_part_in_r²SCAN_eV": -2.78}], "in_r²SCAN": {"bader_charge_without_and_with_the_hole_e": [-0.76, -1.39], "species'_gain_of_bader_electrons_with_the_hole": 0.28, "correction_for_the_hole's_images_already_included_eV": 2.64}}, {"line": "Si 2p3/2", "atom": "Si2", "which_is": "surface Si bonded to 3 Si, and to C of the species", "atoms_like_it_with_itself": 1, "bond_lengths_ang": {"Si": [2.35, 2.35, 2.35], "species C": [1.89]}, "height_over_the_clean_face's_outermost_heavy_atom_ang": 0.0, "binding_energy_eV": {"r²SCAN": 104.17, "HSE06": 104.22, "PBEsol": 104.28}, "shifts": [{"from": "the substrate's own line", "eV": {"r²SCAN": 0.18, "HSE06": 0.16, "PBEsol": 0.15}, "initial-state_part_in_r²SCAN_eV": -0.07, "final-state_part_in_r²SCAN_eV": 0.25}], "in_r²SCAN": {"bader_charge_without_and_with_the_hole_e": [0.88, -0.74], "correction_for_the_hole's_images_already_included_eV": 2.34}}], "agreement_of_the_functionals": {"shifts_whose_sign_they_agree_on": 2, "shifts_whose_sign_they_disagree_on": 0, "their_mean_span": "0.02 eV, or 2% of the shifts' mean size"}, "clean_face's_top_atoms'_binding_energies_in_r²SCAN_eV": ["Si bonded to H and 3 Si, 0.0 Å deep: 104.18", "Si bonded to 4 Si, 0.8 Å deep: 104.00"], "structure": {"about": "In Å, with z along the outward normal. The atoms with lines are numbered, and the rest of the species and the slab's nearest atoms follow.", "cell_ang": [[11.531, 0.0, 0.0], [-5.766, 9.986, 0.0], [0.0, 0.0, 21.0]], "atoms": ["C1 0.00 0.00 0.00", "Si2 0.00 0.00 -1.89", "H -0.88 -0.53 0.38", "H -0.02 1.02 0.39", "H 0.89 -0.50 0.38", "Si 1.91 1.11 -2.70", "Si -1.91 1.11 -2.70", "Si 0.00 -2.20 -2.70", "H -1.92 3.33 -0.44", "H -1.92 -3.33 -0.44", "H 3.85 0.00 -0.44", "H 1.92 -3.33 -0.44", "H -3.84 0.00 -0.44", "H 1.92 3.33 -0.44"]}, "run_times": ["the ground state of a slab in VASP, in PBEsol and then r²SCAN, with its answer to a field (75 atoms): 643 s on 16 vCPUs (AMD EPYC).", "the ground state of a slab in VASP, in PBEsol and then r²SCAN and then HSE06 (75 atoms): 547 s on 16 vCPUs (AMD EPYC).", "a core hole of a slab in VASP, in PBEsol and then r²SCAN, 2 runs (75 atoms): 162 to 220 s each on 16 vCPUs (AMD EPYC, Intel Xeon).", "a core hole of a slab in VASP, in PBEsol and then r²SCAN and then HSE06, 2 runs (75 atoms): 373 to 410 s each on 16 vCPUs (AMD EPYC, Intel Xeon)."]}